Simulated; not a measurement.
{"formula": "La2Ir2In", "space_group": "Immm", "property": "plasma frequency and Fermi velocity", "method": {"name": "r²SCAN", "program": "The DFT code and BoltzTraP2 26.3.1", "known_error": "In our tests on 28 metals, its plasma frequencies missed the measured ones by 13% in the median and were mostly too high, most of all in the magnets Fe and FeSn, at 1.7 and 2.6 times the measured."}, "notes": ["BoltzTraP2 interpolated the bands from 5836 irreducible k-points. The sums over the Fermi surface are at 300 K, without spin–orbit coupling. The plasma frequency is Drude's, unscreened. All electrons are taken to have one mean free path λ, which isn't calculated. Correlations that make electrons heavier are left out."], "caution": "The crystal's structure or ground state is in some doubt; see the notes after the results.", "values": {"plasma_frequency_eV": 3.27, "rms_fermi_velocity_1e5_m_per_s": 3.71, "resistivity_times_mean_free_path_1e-16_ohm_m2": 18.4, "lowest_plasma_frequency_eV": 2.55, "highest_plasma_frequency_eV": 4.22, "resistivity_times_mean_free_path_along_best_axis_1e-16_ohm_m2": 11.7, "resistivity_times_mean_free_path_along_worst_axis_1e-16_ohm_m2": 27.1}, "structure": {"cell": {"a": 4.462, "b": 6.036, "c": 8.811}, "sites": [["La", "4i", 0, 0, 0.2972], ["Ir", "4g", 0, 0.277, 0], ["In", "2b", 0, 0.5, 0.5]], "relaxed_in": "r²SCAN", "starting_structure": "a calculated one from the Alexandria database"}, "ground_state": {"method": "r²SCAN", "program": "dft", "energy_above_hull_meV_per_atom": 42, "magnetic_order": "none"}, "notes_on_the_results": {"notes": ["The plasma frequency is 4.22 eV along a, 2.79 along b and 2.55 along c, with a root mean square of 3.27. On their own k-mesh, these sums have 0.71 states per eV and atom at the Fermi level.", "The resistivity times λ is 11.7 × 10⁻¹⁶ Ω m² along a, 24.6 along b and 27.1 along c, with a harmonic mean of 18.4.", "The remaining notes are on the crystal's structure and ground state.", "Another structure of this formula, one from Alexandria in space group C2/c, lies 41 meV per atom below the crystal."]}, "run_times": {"this_property": ["r²SCAN single point with band energies, 2 runs (5 atoms, 576 k-points): 21 s (bands at 120 k-points) and 25 s (bands at 283 k-points) on 4 vCPUs (Intel Xeon).", "r²SCAN single point with band energies, 9 runs (5 atoms, 576 k-points): from 8 s (bands at 749 k-points) to 24 s (bands at 1,945 k-points) on 16 vCPUs, summing to 2.6 min.", "BoltzTraP2, band interpolation and Boltzmann transport, 4 runs (5 atoms, 4 bands): from 4 s (120 irreducible k-points) to 23 s (1,976 irreducible k-points) on 4 vCPUs (AMD EPYC), summing to 36 s.", "BoltzTraP2, band interpolation and Boltzmann transport (5 atoms, 4 bands, 5,836 irreducible k-points): 1.7 min on 32 vCPUs (Intel Xeon).", "Together these used 1.7 vCPU-hours."]}}